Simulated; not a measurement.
{"formula": "TaCo2", "space_group": "Fd-3m", "property": "surface energy and work function", "of": {"face": "(1 0 0)", "terminations": ["Ta, with 2 Co at 0.84 Å beneath it as cut", "2 Co, with Ta at 0.84 Å beneath it as cut"]}, "method": {"name": "r²SCAN on a slab", "program": "dft", "known_error": "In our r²SCAN tests on four faces of Fe and Ni, work functions were 0.25 to 1.0 eV too low, and Fe's mean surface energy matched measurement; other magnets' are untested."}, "notes": ["The slab was started in the crystal's magnetic order, and no other was tried at the face.", "The surface stress is rough: in our test on one face of a metal, it went from 0.8 to 1.9 N/m with the mesh and the thickness.", "The moments are sizes, for each element's outermost atoms, however deep those lie. Each is within a sphere whose radius is about 0.4 of its atom's shortest bond, so a change in that bond at the face changes the value by that alone.", "The cut breaks 43.8 Ta–Co (2.80 Å), 17.5 Co–Co (2.39 Å) and 8.8 Ta–Ta (2.92 Å) bonds per nm², for the two new faces together.", "The slab's two sides differ, so its energy and stress are their means, and any pair of numbers is in the order of the terminations.", "The slab is bare and stoichiometric. A learned potential (PET-OMat) chose its cut and starting positions, from which r²SCAN relaxed it, with its middle held. A reconstruction may have been missed, and no other thickness was tried.", "The values leave out spin–orbit coupling.", "The remaining notes are on the crystal's structure and ground state.", "A real form can lie above another if it is made at high pressure or temperature. DFT can also misrank two forms, as r²SCAN puts rutile above anatase, and hcp Co above bcc.", "r²SCAN puts the magnetic metals Cr, Fe and Co too low in energy beside many of their compounds, so one that has been made can seem unstable, most of all where that element is among its competing phases.", "r²SCAN can give a metal moments that are too large, or that the real one lacks, and can choose the wrong order."], "caution": "The crystal's structure or ground state is in some doubt; see the notes after the results.", "structure": {"origin_choice": 2, "cell": {"a": 6.754}, "sites": [["Ta", "8a", 0.125, 0.125, 0.125], ["Co", "16d", 0.5, 0.5, 0.5]], "relaxed_in": "r²SCAN", "starting_structure": "a measured one from the Crystallography Open Database", "slab": {"atoms": 24, "thickness_A": 13.5, "surface_cell": {"a": 4.78, "b": 4.78, "gamma": 90.0}}}, "values": {"mean_surface_energy_J_per_m2": 2.95, "work_function_eV": [4.05, 4.23], "mean_tensile_surface_stress_averaged_over_directions_N_per_m": 2.1, "outer_atoms_move_out_from_slab_middle_A": [{"Ta": -0.33}, {"Co": -0.11}], "moment_within_spheres_of_topmost_atoms_μB": [{"Co": 1.67}, {"Co": 1.79}], "their_moment_within_spheres_in_the_crystal_μB": [{"Co": 1.52}, {"Co": 1.52}]}, "ground_state": {"method": "r²SCAN", "program": "dft", "energy_above_hull_meV_per_atom": 34, "magnetic_order": "ferromagnetic"}, "notes_on_the_results": {"notes": ["Another cut of this face gives 3.01 J/m².", "The remaining notes are on the crystal's structure and ground state.", "Another structure of this formula, one built by analogy in space group I4/mmm, lies 12 meV per atom below the crystal."]}, "run_times": {"this_property": ["The learned potential PET-OMat, first guess at the structure, which DFT may not use (6 atoms): 10 s on 4 vCPUs (AMD EPYC).", "The learned potential PET-OMat, screening and relaxations of candidate slabs, 3 runs (at most 96 atoms): from 33 s (1 face) to 2.6 min (7 faces) on 16 vCPUs, summing to 3.8 min.", "r²SCAN relaxation in a fixed cell, 6 runs (spin-polarised, cell with vacuum): from 3.2 min (18 atoms, 64 k-points, 6 steps) to 3.1 h (60 atoms, 24 k-points, 10 steps) on 16 vCPUs, summing to 6.9 h.", "r²SCAN single point, 5 runs (spin-polarised): from 4.0 min (12 atoms, 1,280 k-points) to 24 min (48 atoms, 64 k-points, cell with vacuum) on 16 vCPUs, summing to 53 min.", "r²SCAN single point, 2 runs (6 atoms, spin-polarised): 3.6 min (2,448 k-points) and 4.0 min (2,880 k-points) on 4 vCPUs (AMD EPYC).", "r²SCAN single point, 4 runs (spin-polarised): from 7.2 min (6 atoms, 2,688 k-points) to 44 min (30 atoms, 96 k-points, cell with vacuum) on 32 vCPUs, summing to 1.9 h.", "r²SCAN single point, with its SCF unconverged, 3 runs (spin-polarised): from 12 min (6 atoms, 2,688 k-points) to 41 min (30 atoms, 96 k-points, cell with vacuum) on 16 vCPUs (Intel Xeon), summing to 93 min.", "r²SCAN single point, with its SCF unconverged (60 atoms, 48 k-points, spin-polarised, cell with vacuum): 39 min on 32 vCPUs (AMD EPYC).", "r²SCAN single point, out of memory (60 atoms, 48 k-points, spin-polarised, cell with vacuum): 2 s on 32 vCPUs (Intel Xeon).", "Together these used 232 vCPU-hours.", "These runs were for 6 cuts of its faces together."]}}